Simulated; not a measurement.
{"formula": "AuAsTe", "space_group": "Pca2_1", "property": "dielectric response", "method": {"name": "r²SCAN perturbation theory for the field, and r²SCAN+rVV10 finite displacements for the vibrations, at 0 K", "program": "dft"}, "notes": ["In our tests on crystals that have gaps under 1.5 eV and no Pb or Bi, the electronic permittivity was up to 40% off.", "The indices and the reflectance, at normal incidence, hold well below the gap and above the vibrations, and the polarisability is by Clausius and Mossotti's relation. A single permittivity is a mean over directions, and the single index and the reflectance follow from the mean electronic permittivity. The principal indices are listed lowest first, and the birefringence is their spread.", "Tensors have x along a and y in the plane of a and b, and a Born tensor is that of the atom at its site's listed position, with a row for each direction of the field.", "The listed frequencies are harmonic, at Γ and transverse, with each degenerate set given once. Stability away from Γ wasn't calculated.", "The static permittivity is for a cell that keeps its shape, so it leaves out any part from a piezoelectric strain.", "The values leave out spin–orbit coupling.", "The remaining notes are on the crystal's structure and ground state.", "Without spin–orbit coupling, a narrow gap in r²SCAN+rVV10 of a compound of Sb, Te, Hg or Tl can be too wide as well as too narrow."], "caution": "Some of these results are doubtful; see the notes after them.", "structure": {"cell": {"a": 8.308, "b": 6.221, "c": 6.029}, "sites": [["Au", "4a", 0.0042, 0.2318, 0], ["As", "4a", 0.103, 0.1261, 0.3799], ["Te", "4a", 0.1007, 0.636, 0.0986]], "relaxed_in": "r²SCAN+rVV10", "starting_structure": "a calculated one from the Alexandria database"}, "values": {"static_permittivity": 20.2, "electronic_permittivity": 19.2, "ionic_permittivity": 1.03, "refractive_index": 4.38, "principal_refractive_indices": [3.352, 4.783, 4.846], "birefringence": 1.493, "reflectance_below_the_gap": 0.395, "electronic_polarisability_Å3_per_formula_unit": 16.0, "static_permittivity_tensor": [[11.4, 0, 0], [0, 24.4, 0], [0, 0, 24.8]], "electronic_permittivity_tensor": [[11.2, 0, 0], [0, 22.9, 0], [0, 0, 23.5]], "born_charges_e": [{"site": "Au", "mean": -0.32, "tensor": [[0.3, -0.18, 0.15], [-0.35, -0.58, 0.49], [0.11, -0.36, -0.69]]}, {"site": "As", "mean": 0.81, "tensor": [[-0.01, -0.17, -0.26], [-0.09, 1.22, 0.87], [-0.31, 0.64, 1.23]]}, {"site": "Te", "mean": -0.49, "tensor": [[-0.29, 0.17, -0.02], [0.34, -0.64, -0.64], [0.03, -0.57, -0.54]]}], "infrared_active_frequencies_cm-1": [20, 37, 53, 77, 81, 85, 87, 90, 92, 127, 128, 130, 152, 165, 166, 176, 185, 185, 210, 211, 212, 214, 222, 223], "permittivity_that_each_adds": [0.05, 0.02, 0.01, 0.13, 0.35, 0.0, 0.01, 0.15, 0.0, 0.01, 0.01, 0.0, 0.05, 0.01, 0.0, 0.04, 0.0, 0.04, 0.0, 0.0, 0.05, 0.01, 0.0, 0.09], "other_optical_frequencies_cm-1": [29, 51, 74, 89, 130, 152, 179, 211, 214], "highest_polar_longitudinal_frequency_cm-1": 224}, "ground_state": {"method": "r²SCAN+rVV10", "program": "dft", "energy_above_hull_meV_per_atom": 33, "magnetic_order": "none"}, "notes_on_the_results": {"notes": ["Light that passes straight through the layers has indices of 4.783 and 4.846, which differ by 0.063. The least direct gap is only 0.71 eV in r²SCAN+rVV10, whose gaps are usually too narrow, so the electronic permittivity and the figures that grow with it may be too large. In our tests r²SCAN's ε∞ was 7% above measurement in GaAs, but 29% in Cu₂O, whose band edge has d states.", "For a field straight across the layers the static permittivity is 11.4. Of the 1.03 that the ions add to the mean permittivity, 0.35 comes from the vibration at 81 cm⁻¹ (kinetic energy 46% Au, 35% Te and 19% As), 0.15 from that at 90 cm⁻¹ (64% Au and 27% Te) and 0.13 from that at 77 cm⁻¹ (69% Te and 26% As). The polar vibrations' mean frequency, weighted by what each adds and taken over inverse squares, is 90 cm⁻¹. That leaves out those under 37 cm⁻¹, which together add only 0.05.", "The lowest optical vibration's kinetic energy is 52% Au, 31% Te and 18% As, and the highest one's 70% As and 28% Te.", "The lowest vibration at Γ, at 20 cm⁻¹, is too near zero to tell whether the crystal would distort."], "on_the_method": {"known_error": "In our tests against measurements, in r²SCAN, electronic permittivities over 5, in transition metals' compounds, were typically 16% too high (12 crystals), and static ones from 20 to 40 were 16% off (20, mostly measured at room temperature)."}}, "run_times": {"this_property": ["r²SCAN+rVV10 finite-difference Γ-point phonons with their ground state (12 atoms, 108 k-points): 7.2 min on 16 vCPUs (Intel Xeon).", "r²SCAN DFPT permittivity and Born charges with their ground state (12 atoms, 108 k-points, 256-point k-mesh for the density and further k-points of its own for the field's response): 4.7 min on 16 vCPUs (Intel Xeon).", "Together these used 3.2 vCPU-hours."]}}